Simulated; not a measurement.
{"step": "TiBr4* + H* → TiBr3* + HBr*", "face": "γ-TiAl(110)", "about": "Part of a network of reactions for the thermal atomic layer deposition of TiAl on itself. The slab was cut from the crystal at rev-vdW-DF2's lattice (a = 2.808, c = 4.064 Å), and is 8.4 Å thick, with its lowest 57% of atoms held and Al outermost. Its indices are those of the usual four-atom cell, whose a is √2 times that one. In rev-vdW-DF2 it had the lowest surface energy, by only 1 to 3%, of 8 endings of 5 low-index faces that aren't polar, each in its smallest cell, at chemical potentials midway between those of the film's equilibria with its two neighbouring solids. In rev-vdW-DF2's tests of this slab with Cl, CO and an adatom, a finer k-mesh than the energies' moved an energy of adsorption by up to 0.02 eV (1.3%), a wider cell (where the site was the same) by 0.02 eV (1.4%), and more held layers by 0.09 eV (6.0%), where the percentages are of those energies' mean size. The film is taken to be this form of the crystal, though it may grow in another, or be amorphous. The clean slab has no moment in rev-vdW-DF2, but r²SCAN+rVV10 has a magnetic state that is 5 meV an atom lower, which isn't used.", "method": "Plane-wave PAW DFT in our DFT code. rev-vdW-DF2 made the structures and vibrations, from starts that learned potentials proposed, and r²SCAN+rVV10, optB88-vdW and RPBE are single points on those structures. optB88-vdW is close kin to rev-vdW-DF2, so their agreement shows little, and RPBE has no dispersion, so it binds large fragments too weakly. A star marks what is adsorbed. Each fragment is alone in its cell on a clean face, where a film that grows is crowded and rough. Energies are electronic, with no zero-point energy unless they say so. The slab is Al48Ti36, with its lowest 48 atoms held, in a cell of 1.37 nm² by 25 Å, with a dipole correction. Its k-mesh is 2×2 shifted for structures and 3×3 for energies, which are extrapolated from a Gaussian smearing of 0.2 eV. Each energy had a search for lower electronic states. rev-vdW-DF2's also tested for a magnet, and the other methods have spin only where it found one. Wavenumbers are with the slab held still, so by the reduced mass the stretch of a bond to one of its atoms is too low, by up to about half where that atom is much the lighter. Reactants and products are each at their lowest found, and apart, from runs that aren't among those timed here. For a metal complex that any cycle doses, a whole silane, H2, O2, O3 and N2O, that is only among the forms in which it lands from the gas. Atoms count as bonded within 1.22 times the sum of their covalent radii plus 0.1 Å, and hollows of different stacking aren't told apart.", "search": "The learned potential PET-MAD began 36 scans and 80 guesses with the bonds half made, and refined the lowest. Another learned potential climbed from 32 copies of the lowest tops. DFT tried 2 of the lowest paths, and a lower one may exist. Moves between sites and conformers are taken to be faster than the step. One calculator jumped between all these structures, which is the likely cause of any warning on its trajectory's energy.", "known_errors": ["Against 15 barriers of small molecules on Ru, Rh, Ir and NiAl, derived from measurements (three are those of functionals that match molecular beams, one of them RPBE), the mean absolute error was 0.41 eV (46% of the mean size) in rev-vdW-DF2, 0.50 (55%) in r²SCAN+rVV10, 0.35 (39%) in optB88-vdW and 0.16 (18%) in RPBE. On average rev-vdW-DF2 put the 7 from the gas 0.56 eV (77%) too low, the 5 splittings on the surface 0.29 eV (31%) too low and the 3 recombinations 0.28 eV (22%) too high. In rev-vdW-DF2, 29 differences between them of over 0.2 eV (0.87 on average) were 58% off, and 86% had the right sign. So rev-vdW-DF2 missed our pass mark (0.2 eV and 25%, with differences under 50% off and 85% right in sign). RPBE met it. Trends between faces are barely tested. No measured case had a halogen, a precursor or a large ligand, or was on Mo or a silicide.", "In all 26 whole reactions that were checked against tabulated enthalpies (of metal halides, carbonyls and RuO₄), all four methods put the way from the gaseous precursor to the film too far uphill, by a mean 1.6 to 1.9 eV a molecule (47% to 57% of the mean size). Their spread doesn't show this error, and how it's shared among the steps is unknown.", "A random 162 steps were searched again on PET-MAD alone, about three times as hard and from another seed. In rev-vdW-DF2 its top was over 0.1 eV lower (about 14% of a typical barrier) in 24, and that much higher in 11. Only 10 of the lower ones were converged saddles that lead to the products, and those were at most 0.5 eV lower.", "As a test of the program alone, VASP made r²SCAN+rVV10 single points on the same structures for 1099 steps of smaller fragments without spin. Its barriers differed from our DFT code's by a mean 0.004 eV (0.6% of their mean size), and by at most 0.03."], "outcome": "On the lowest proposed path DFT couldn't converge this step's saddle, so the barrier is only an estimate, which may be too high or too low. The top is no stationary point: DFT relaxed it with its reacting coordinates held where PET-MAD's path was highest, and with springs on any other bond within the adsorbate that was about to part. ", "reaction_energy_eV": {"rev-vdW-DF2": 1.98, "r²SCAN+rVV10": 2.17, "optB88-vdW": 2.01, "RPBE": 1.63, "range": "0.54 eV, 28% of their mean size (0.19 eV without RPBE)", "signs": "agree"}, "in_rev-vdW-DF2": {"apart": {"TiBr4*": "Ti to 4 Al and 1 Ti; Br to 1 Al (×4)", "H*": "H to 1 Al and 2 Ti", "TiBr3*": "Ti to 4 Al and 1 Ti; Br to 1 Al (×3)", "HBr*": "no bond to the slab"}, "at_the_top": {"bonds_to_the_slab_Å": {"Ti1–Ti(s)": [2.69], "Ti1–Al(s)": [2.87, 2.9, 2.95, 3.01], "Br3–Al(s)": [2.58], "Br4–Al(s)": [2.62], "Br5–Al(s)": [2.66]}, "own_bonds_Å": {"Ti1–Br3": 2.56, "Ti1–Br4": 2.54, "Ti1–Br5": 2.5, "Br2–H6": 1.46}, "bader_charge_e": -1.0, "bader_charges_e": {"Ti1": 1.11, "Br2": -0.2, "Br3": -0.68, "Br4": -0.68, "Br5": -0.66, "H6": 0.12}, "work_function_eV": {"clean": 4.29, "with_it": 4.58}, "d_band_centre_of_the_bonded_atoms_when_clean_eV": 1.13, "largest_move_of_a_slab_atom_Å": 0.15, "wavenumbers_cm-1": "13i 22 29 35 42 54 64 80 92 101 109 127 154 211 217 234 276 2173", "structure_Å": "Ti1 0.00 0.00 1.49; Br2 -1.18 4.69 3.05; Br3 1.48 -1.79 2.56; Br4 -2.09 -0.84 2.66; Br5 1.31 1.82 2.60; H6 -0.20 4.71 1.96; Ti(s) -0.04 0.02 -1.19; Al(s) 2.08 -1.39 0.09; Al(s) -2.21 -1.35 0.09; Al(s) 2.07 1.45 0.07; Al(s) -2.17 1.43 -0.01"}}, "doubts": ["Some of these results are doubtful; see the notes after them."], "notes_on_the_results": {"doubts": ["TiBr3* has a moment, but r²SCAN+rVV10 would make the whole slab a magnet. So that method ran without spin, and its energy includes rev-vdW-DF2's change with spin, of -0.00 eV.", "TiBr3* has a moment in RPBE that differs from rev-vdW-DF2's by over 2 μB, so that energy may include the slab's own magnetism."]}, "run_times": ["a search for a fragment's poses with the learned potential PET-MAD (89 atoms): 1,091 s on 16 vCPUs (AMD EPYC).", "a search for a step's saddles with the learned potential PET-MAD (90 atoms): 4,058 s on 16 vCPUs (Intel Xeon).", "rev-vdW-DF2 search for a saddle and its ends in our DFT code, with the learned potential PET-MAD choosing the steps (90 atoms): 2,613 s on 16 vCPUs (Intel Xeon).", "rev-vdW-DF2 relaxation of a slab in our DFT code (84 atoms): 24 s on 16 vCPUs (AMD EPYC).", "rev-vdW-DF2 single point on a slab in our DFT code, with a search for lower electronic states, 3 runs (84 to 90 atoms): 22 to 462 s each on 16 vCPUs (AMD EPYC, Intel Xeon).", "r²SCAN+rVV10 single point on a slab in our DFT code, with a search for lower electronic states, 2 runs (84 to 90 atoms): 85 to 403 s each on 16 vCPUs (AMD EPYC, Intel Xeon).", "optB88-vdW single point on a slab in our DFT code, with a search for lower electronic states, 2 runs (84 to 90 atoms): 35 to 91 s each on 16 vCPUs (AMD EPYC).", "RPBE single point on a slab in our DFT code, with a search for lower electronic states, 2 runs (84 to 90 atoms): 26 to 48 s each on 16 vCPUs (AMD EPYC).", "searches for saddles and their ends with a learned potential, and not DFT (90 atoms): 21 s on one shared H100.", "rev-vdW-DF2 force constants of an adsorbate by finite differences in our DFT code (90 atoms): 1,246 s on 16 vCPUs (Intel Xeon)."]}